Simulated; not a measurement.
{"formula": "Rb2PtCl6", "space_group": "Fm-3m", "property": "spin–orbit splittings at the band edges", "method": {"name": "r²SCAN with spin–orbit coupling", "program": "dft", "known_error": "In our tests on 11 semiconductors with no atom heavier than tellurium, r²SCAN's split-off energies were typically 5% under the measured ones (in Carrier and Wei, arXiv:cond-mat/0403409), while its gaps are usually too narrow, and its spin splittings have had only one test against measurement (Sakano et al., arXiv:1205.3005)."}, "notes": ["The bands, and so the gap, were made self-consistent with spin–orbit coupling, with no atom moved.", "The crystal has an inversion, which with time reversal keeps every level twofold, so no band's spins are split.", "The remaining notes are on the crystal's structure and ground state.", "In our tests on compounds of Rh, Ir, Pd, Pt or Au with oxygen or a halogen, the gap in r²SCAN+rVV10 was typically 30 to 50% narrower than HSE06's, which may itself be too wide.", "With spin–orbit coupling a gap in r²SCAN+rVV10 is usually too narrow, so it needn't be nearer the real one than the gap without."], "structure": {"cell": {"a": 9.824}, "sites": [["Rb", "8c", 0.25, 0.25, 0.25], ["Pt", "4a", 0, 0, 0], ["Cl", "24e", 0.2374, 0, 0]], "relaxed_in": "r²SCAN+rVV10", "starting_structure": "a measured one from the Crystallography Open Database"}, "values": {"r²SCAN_gap_without_the_coupling_eV": 2.05, "r²SCAN_gap_with_the_coupling_eV": 1.91, "valence_top_at": "X", "conduction_bottom_at": "X", "valence_spin_splitting_meV": 0, "valence_spin_splitting_coefficient_α_eV_Å": 0, "conduction_spin_splitting_meV": 0, "conduction_spin_splitting_coefficient_α_eV_Å": 0}, "ground_state": {"method": "r²SCAN+rVV10", "program": "dft", "energy_above_hull_meV_per_atom": 0, "magnetic_order": "none"}, "notes_on_the_results": {"notes": ["Without the coupling, the valence edge at X has three levels within 210 meV. With it, the second pair of levels there lies 383 meV lower than the first, and the third 422 meV lower. The closest fit to one threefold level has a split-off energy of 375 meV, with the reverse of the coupling's sign in p orbitals. That doesn't count as a value, since the fit misses one of the levels by 62 meV.", "Without the coupling, the conduction edge isn't a threefold level that lies clear of the other bands, so it gets no split-off energy."]}, "run_times": {"this_property": ["r²SCAN single point, 2 runs (9 atoms): 5 s (4×4×4 k-mesh) and 9 s (6×6×6 k-mesh) on 4 vCPUs (AMD EPYC).", "r²SCAN single point with band energies, 2 runs (9 atoms, 4×4×4 k-mesh): 6 s (bands at 3 k-points) and 9 s (bands at 20 k-points) on 4 vCPUs (AMD EPYC).", "r²SCAN+SOC single point with band energies (9 atoms, 4×4×4 k-mesh, with a search for the band edges over many further k-points): 9 s on 16 vCPUs (AMD EPYC).", "Together these used 4.3 vCPU-minutes."]}}